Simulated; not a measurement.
{"series": "decomposition of an adsorbed fragment, as the crystal changes (reaction: SiH₂Cl* → SiHCl* + H*; face: (001)-2×1; cover of the other sites: none; site: the two atoms of one dimer; other atom's group: Cl; strain: strained by −1.5% in its plane)", "what_changes": "the crystal", "about": "These values are gathered from the members' own records, and the series may have further members that aren't given here. A pair of members is compared in the methods that have both. The methods disagree on it if two put it in opposite orders, each by more than any stated margin, and it's otherwise too close to tell if one is within that margin. Signs are counted likewise. A percentage is null where the mean size is within the margin. Agreement between methods doesn't show that they're right.", "quantities": [{"quantity": "the reaction energy, in eV", "methods_and_checks": ["Plane-wave PAW DFT on slabs in the DFT code, with no zero-point terms. A learned potential proposed the structures, r²SCAN+rVV10 converged them, and any other method is a single point on those. This sort of step missed our check against measurements. Against a barrier that we estimated from the measured lifetime of SiH₃ on Si(001) and an assumed prefactor, with zero-point terms added and the lowest of our mechanisms, r²SCAN+rVV10 was 0.34 eV too low (36% of its size). On the same structures the error was 0.34 eV (37%) in HSE06-D3(BJ), 0.53 eV (56%) in rev-vdW-DF2, 0.40 eV (43%) in RPBE. RPBE has no dispersion term, so can put a state that dispersion binds, as it does a large adsorbed molecule, far too high. The methods' agreement is therefore also counted without it."], "members": [{"member": "Ge, at the two atoms of one dimer (Ge–SiH₂Cl and Ge–Cl)", "note": "Its own record lists a doubt.", "r²SCAN+rVV10": -0.26, "HSE06-D3(BJ)": -0.19, "rev-vdW-DF2": -0.06, "RPBE": -0.1}, {"member": "Si, at the two atoms of one dimer (Si–SiH₂Cl and Si–Cl)", "note": "Its own record lists a doubt. In one of its states a bare dimer is flat, and the methods disagree on what that costs.", "r²SCAN+rVV10": -0.93, "HSE06-D3(BJ)": -0.86, "rev-vdW-DF2": -0.79, "RPBE": -0.83}], "agreement": {"margin": 0.03, "all methods but RPBE": {"on_each_member's_sign": {"agree": 2, "disagree": 0}, "on_each_pair's_order": {"agree": 1, "disagree": 0}}, "all methods": {"on_each_member's_sign": {"agree": 2, "disagree": 0}, "on_each_pair's_order": {"agree": 1, "disagree": 0}}, "HSE06-D3(BJ) against r²SCAN+rVV10": {"on_each_member's_sign": {"agree": 2, "disagree": 0}, "on_each_pair's_order": {"agree": 1, "disagree": 0}, "mean_difference": 0.07, "mean_absolute_difference_as_percent_of_the_mean_size": 11.8, "mean_absolute_difference_in_changes_between_members_as_percent_of_their_mean_size": 0.0}, "rev-vdW-DF2 against r²SCAN+rVV10": {"on_each_member's_sign": {"agree": 2, "disagree": 0}, "on_each_pair's_order": {"agree": 1, "disagree": 0}, "mean_difference": 0.17, "mean_absolute_difference_as_percent_of_the_mean_size": 28.6, "mean_absolute_difference_in_changes_between_members_as_percent_of_their_mean_size": 9.0}, "RPBE against r²SCAN+rVV10": {"on_each_member's_sign": {"agree": 2, "disagree": 0}, "on_each_pair's_order": {"agree": 1, "disagree": 0}, "mean_difference": 0.13, "mean_absolute_difference_as_percent_of_the_mean_size": 21.8, "mean_absolute_difference_in_changes_between_members_as_percent_of_their_mean_size": 9.0}}}]}